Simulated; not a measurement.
{"material": "amorphous SiO₂/largely crystalline HfO₂ with an oxide layer of Hg, at 3.6×10¹⁴ cations/cm²", "family": "thinner and thicker dipole layers between amorphous silica and largely crystalline hafnia", "design": {"dopant": "Hg", "codopant": null, "share": 50, "cations": 4}, "added_cations_1e14_per_cm2": {"Hg": 3.63}, "method": "Learned potentials made this structure. NEP89 quenched the two films, and PET-MAD relaxed them, and then, with every mass set to 25 u, melted the middle of the stack at 5000 K, held it at 3200 K for 4.5 ps, cooled it to 1400 K in 9 ps and then to 100 K, and relaxed it. r²SCAN at 500 eV (PAW, Γ point, dipole correction) then relaxed it for up to 12 steps, towards 0.12 eV/Å. Atoms tagged 0 stayed where the potentials put them, and those tagged 2 moved as one body. The undoped stacks' and crystalline oxides' values were calculated beforehand in the DFT code, with the same PAW files. A threshold shift is the vacuum step of a blank, which is the same stack with a layer of HfO₂, less this stack's. The blank's layer has as many cations as this one. What HSE06 adds to the blank is taken from a blank with eight. No cell was tested for whether bonds still join the silica to the hafnia.", "check_against_measurements": "At this dose the method failed its check. With La, Al and Y, mean shifts from the blank were 0.165 V off, where predicting no shift gives 0.166, though the three came out in the measured order. From the stack with no layer, which wasn't the check's zero, they were 0.05 V off. The measured values were interpolated or scaled from other doses, and the other elements and quantities are unchecked at this one. No measured shift was compared for Hg.", "limits": "There is no silicon channel, gate metal or fixed charge, and the layer was put at the interface by hand. The potentials have no explicit long-range electrostatics. PET-MAD's energies favour large dipoles more than r²SCAN's do, so it probably exaggerates differences between layers. The slab's free faces can set its gap. The melt's height is fixed by an assumed volume for each oxide, which the added thickness mostly repeats.", "note": "This is one small glass. Its step scatters from glass to glass by 0.6 to 1.2 V, depending on the layer, so only the mean of many is a prediction. A state's shares are as the DFT code divides it among the atoms, and another division would give other shares.", "zero_of_the_shifts": "The blank only adds HfO₂ to HfO₂, which should shift nothing, yet its vacuum step lies 0.21 ± 0.05 V from that of the stack with no layer, for an unknown cause. So the zero of these shifts is unsure by about that much, and those from the blank were mostly more negative than the measured ones.", "threshold_shift_of_all_cells_V": {"mean": -0.625, "standard_error": 0.087, "cells": 96, "mean_from_the_stack_with_no_layer": -0.365}, "left_out_of_the_mean_because": "the gap was under 0.2 eV", "r2SCAN": {"vacuum_step_hafnia_less_silica_eV": -1.322, "slab_gap_eV": 0.017, "highest_filled_state_shares": {"O": 0.89, "Si": 0.02, "Hf": 0.03, "Hg": 0.06}, "lowest_empty_state_shares": {"O": 0.94, "Si": 0.03, "Hf": 0.01, "Hg": 0.02}, "threshold_shift_V": -0.052, "largest_force_left_eV_per_angstrom": 0.118, "dopants": {"Hg": {"effective_coordination_number": 2.19, "oxygen_bond_angstrom": 2.182, "share_of_its_oxygens_on_Si": 0.3, "share_of_its_oxygens_on_Hf": 0.7}}, "Si_O_Si_bridges": 46, "oxygens_on_one_Si": 5, "O_O_bonds": 0}, "structure_from_the_learned_potentials": {"cell_angstrom": [10.5, 10.5, 28.0], "elements": "O O O O Si O Si O O O O O Si O O Si Si Si O Si Si O O O Si O Si O O Si O O O Si O O O O O Si Si O O Si O O O O O Si Si O O O O O O Si Si O Si O O O Si Si O O Si O O Si O Hf Hf O O O O O O O O O O O O Hf O O Hf Hf O O O Hf Hf O O Hf O Hf Hf O Hf Hf Hf Hf O O Hf O Hf O O O O O O O O O O Hf O O O O Hf Hf Hf Hf O O O O Hf O Hf O O Hf O O Hg Hg Hg O Hg O O O", "tags": "01001111001000010100011011110001001000001110110010001011111100011010110121211222221112211222122211121112112111222212111121112122211212222221211111111111", "positions_angstrom": [[7.958, 3.794, 7.823], [6.225, 8.608, 10.215], [5.118, 6.359, 5.522], [9.864, 5.05, 6.272], [2.928, 9.573, 9.804], [0.864, 2.768, 9.986], [3.557, 4.421, 11.136], [6.465, 10.248, 12.296], [9.252, 0.925, 7.974], [0.346, 1.408, 5.841], [7.004, 2.344, 12.286], [6.62, 9.999, 7.836], [1.799, 3.466, 8.785], [5.679, 4.941, 7.611], [5.818, 0.955, 5.664], [0.205, 7.773, 12.199], [1.825, 1.175, 6.518], [6.128, 8.718, 11.843], [1.164, 7.209, 6.729], [4.845, 2.131, 6.214], [5.746, 4.946, 5.979], [6.549, 3.604, 9.871], [5.911, 3.844, 14.155], [1.703, 10.051, 6.524], [0.981, 1.269, 10.604], [4.713, 8.307, 12.438], [8.108, 6.44, 12.012], [7.475, 5.008, 12.381], [5.318, 7.782, 7.852], [0.31, 5.913, 7.303], [3.46, 8.271, 6.178], [2.578, 3.722, 12.24], [8.858, 8.914, 9.003], [5.643, 9.071, 8.786], [2.848, 8.545, 11.024], [2.117, 8.838, 8.603], [7.311, 4.863, 5.514], [4.976, 3.59, 5.462], [1.847, 2.175, 7.806], [2.095, 8.552, 7.004], [9.374, 7.48, 9.575], [0.051, 9.256, 12.793], [7.935, 0.639, 10.353], [9.296, 1.217, 6.344], [9.573, 6.7, 12.713], [3.149, 3.91, 9.612], [4.357, 10.012, 9.103], [9.771, 6.56, 8.329], [8.287, 6.614, 10.405], [6.4, 3.652, 8.295], [5.002, 7.804, 6.252], [8.697, 2.614, 5.768], [0.109, 7.776, 10.582], [8.28, 0.032, 5.795], [10.421, 0.193, 10.08], [8.848, 0.692, 12.924], [3.648, 6.623, 13.713], [9.021, 0.024, 9.301], [7.577, 0.89, 11.933], [1.641, 7.172, 12.674], [6.719, 10.214, 6.199], [3.318, 1.574, 5.941], [5.481, 2.404, 7.724], [0.792, 1.27, 12.245], [10.379, 0.296, 13.25], [8.514, 4.124, 6.326], [2.408, 0.55, 10.303], [6.064, 8.851, 5.574], [6.376, 3.813, 12.556], [7.2, 7.693, 12.497], [1.253, 4.799, 8.036], [3.351, 7.346, 12.145], [6.295, 2.447, 20.714], [8.616, 9.3, 18.414], [7.76, 2.444, 22.107], [9.954, 9.411, 16.94], [10.224, 4.055, 18.867], [1.042, 5.947, 20.717], [1.042, 9.452, 20.714], [1.044, 2.45, 20.724], [9.018, 9.46, 20.516], [3.806, 7.701, 22.473], [7.201, 9.545, 16.81], [10.174, 0.771, 18.79], [5.166, 5.816, 16.791], [6.612, 4.193, 22.536], [3.769, 9.461, 20.518], [0.539, 0.644, 16.789], [4.689, 0.717, 18.851], [3.804, 4.199, 22.484], [5.182, 7.695, 21.007], [7.764, 5.944, 22.106], [0.822, 7.851, 15.244], [1.367, 7.7, 22.526], [9.02, 2.448, 20.525], [5.176, 0.697, 21.006], [6.431, 4.177, 17.175], [4.636, 9.85, 16.646], [10.167, 7.716, 18.893], [10.426, 0.7, 21.009], [1.991, 9.783, 17.325], [1.978, 6.411, 14.718], [3.642, 9.309, 18.409], [6.617, 7.695, 22.532], [3.728, 6.116, 18.274], [6.174, 0.73, 17.308], [7.764, 9.449, 22.103], [3.647, 2.648, 18.386], [7.547, 0.642, 18.78], [2.038, 2.053, 17.335], [2.514, 5.947, 22.103], [6.291, 9.446, 20.717], [2.513, 2.448, 22.111], [9.052, 4.199, 22.48], [0.109, 5.876, 17.07], [1.36, 0.697, 22.535], [1.906, 4.412, 15.29], [7.831, 5.482, 16.648], [2.726, 6.758, 16.569], [7.388, 2.328, 16.879], [9.051, 0.697, 22.481], [7.73, 7.525, 18.506], [4.988, 4.237, 18.844], [8.898, 5.883, 18.318], [6.609, 0.697, 22.532], [2.412, 7.695, 18.78], [3.802, 0.7, 22.48], [1.364, 4.201, 22.538], [10.429, 7.7, 21.004], [8.8, 2.387, 18.428], [0.959, 7.875, 17.25], [10.428, 4.197, 21.012], [7.676, 4.14, 18.762], [9.019, 5.95, 20.52], [9.056, 7.701, 22.473], [3.772, 5.945, 20.52], [2.513, 9.452, 22.101], [3.769, 2.452, 20.525], [5.176, 4.194, 21.011], [2.522, 4.406, 18.277], [6.293, 5.943, 20.721], [0.916, 3.989, 17.113], [4.926, 7.775, 18.835], [10.053, 2.504, 16.772], [3.006, 1.855, 13.118], [3.957, 4.166, 14.644], [6.301, 7.617, 16.545], [4.899, 2.495, 16.862], [3.8, 0.181, 14.876], [0.391, 0.583, 14.756], [3.52, 6.044, 11.146], [5.034, 3.996, 11.671]]}, "structure_after_r2SCAN": {"cell_angstrom": [10.5, 10.5, 28.0], "elements": "O O O O Si O Si O O O O O Si O O Si Si Si O Si Si O O O Si O Si O O Si O O O Si O O O O O Si Si O O Si O O O O O Si Si O O O O O O Si Si O Si O O O Si Si O O Si O O Si O Hf Hf O O O O O O O O O O O O Hf O O Hf Hf O O O Hf Hf O O Hf O Hf Hf O Hf Hf Hf Hf O O Hf O Hf O O O O O O O O O O Hf O O O O Hf Hf Hf Hf O O O O Hf O Hf O O Hf O O Hg Hg Hg O Hg O O O", "tags": "01001111001000010100011011110001001000001110110010001011111100011010110121211222221112211222122211121112112111222212111121112122211212222221211111111111", "positions_angstrom": [[7.958, 3.794, 7.823], [6.246, 8.616, 10.205], [5.118, 6.359, 5.522], [9.864, 5.05, 6.272], [2.923, 9.6, 9.781], [0.868, 2.808, 9.98], [3.663, 4.478, 10.991], [6.471, 10.257, 12.288], [9.252, 0.925, 7.974], [0.346, 1.408, 5.841], [7.074, 2.341, 12.234], [6.62, 9.999, 7.836], [1.799, 3.466, 8.785], [5.679, 4.941, 7.611], [5.818, 0.955, 5.664], [0.252, 7.749, 12.116], [1.825, 1.175, 6.518], [6.148, 8.729, 11.828], [1.164, 7.209, 6.729], [4.845, 2.131, 6.214], [5.746, 4.946, 5.979], [6.664, 3.696, 9.879], [5.9, 3.852, 14.031], [1.703, 10.051, 6.524], [0.98, 1.286, 10.542], [4.719, 8.339, 12.403], [8.128, 6.462, 11.997], [7.531, 5.011, 12.35], [5.318, 7.782, 7.852], [0.31, 5.913, 7.303], [3.46, 8.271, 6.178], [2.761, 3.797, 12.149], [8.858, 8.914, 9.003], [5.643, 9.071, 8.786], [2.858, 8.598, 11.019], [2.117, 8.838, 8.603], [7.311, 4.863, 5.514], [4.976, 3.59, 5.462], [1.847, 2.175, 7.806], [2.095, 8.552, 7.004], [9.366, 7.481, 9.554], [0.167, 9.26, 12.634], [7.944, 0.63, 10.327], [9.296, 1.217, 6.344], [9.595, 6.726, 12.673], [3.2, 3.906, 9.522], [4.357, 10.012, 9.103], [9.771, 6.56, 8.329], [8.273, 6.636, 10.392], [6.4, 3.652, 8.295], [5.002, 7.804, 6.252], [8.697, 2.614, 5.768], [0.129, 7.747, 10.511], [8.28, 0.032, 5.795], [10.446, 0.189, 10.027], [8.873, 0.615, 12.882], [3.668, 6.575, 13.561], [9.03, 0.013, 9.284], [7.608, 0.864, 11.908], [1.674, 7.047, 12.476], [6.719, 10.214, 6.199], [3.318, 1.574, 5.941], [5.481, 2.404, 7.724], [0.776, 1.331, 12.158], [10.432, 0.278, 13.122], [8.514, 4.124, 6.326], [2.419, 0.593, 10.244], [6.064, 8.851, 5.574], [6.452, 3.806, 12.491], [7.201, 7.694, 12.495], [1.253, 4.799, 8.036], [3.393, 7.342, 12.046], [6.27, 2.373, 20.385], [8.608, 9.272, 18.085], [7.735, 2.371, 21.777], [9.959, 9.338, 16.636], [10.193, 3.996, 18.546], [1.017, 5.874, 20.388], [1.018, 9.378, 20.384], [1.02, 2.377, 20.394], [8.993, 9.387, 20.187], [3.781, 7.627, 22.144], [7.206, 9.46, 16.468], [10.128, 0.671, 18.489], [5.151, 5.743, 16.447], [6.588, 4.119, 22.207], [3.744, 9.388, 20.188], [0.571, 0.575, 16.577], [4.683, 0.636, 18.501], [3.78, 4.125, 22.154], [5.157, 7.622, 20.678], [7.74, 5.87, 21.776], [0.796, 7.745, 14.936], [1.343, 7.626, 22.197], [8.996, 2.374, 20.195], [5.151, 0.624, 20.677], [6.425, 4.099, 16.808], [4.646, 9.722, 16.324], [10.11, 7.633, 18.554], [10.402, 0.627, 20.679], [2.003, 9.682, 17.018], [1.951, 6.28, 14.487], [3.639, 9.218, 18.097], [6.593, 7.622, 22.203], [3.729, 6.019, 17.97], [6.154, 0.657, 16.957], [7.74, 9.375, 21.774], [3.66, 2.574, 18.081], [7.514, 0.577, 18.427], [2.027, 1.981, 17.104], [2.49, 5.874, 21.774], [6.267, 9.373, 20.388], [2.488, 2.375, 21.782], [9.027, 4.126, 22.151], [0.112, 5.787, 16.736], [1.336, 0.624, 22.206], [1.888, 4.283, 15.037], [7.819, 5.437, 16.302], [2.733, 6.697, 16.286], [7.371, 2.249, 16.526], [9.027, 0.623, 22.152], [7.725, 7.464, 18.158], [4.993, 4.166, 18.494], [8.906, 5.779, 17.971], [6.584, 0.624, 22.203], [2.378, 7.6, 18.471], [3.778, 0.627, 22.15], [1.339, 4.128, 22.208], [10.405, 7.627, 20.675], [8.759, 2.316, 18.1], [0.932, 7.804, 16.944], [10.404, 4.123, 20.683], [7.662, 4.072, 18.388], [8.994, 5.876, 20.191], [9.032, 7.628, 22.144], [3.747, 5.872, 20.191], [2.489, 9.378, 21.772], [3.745, 2.379, 20.196], [5.152, 4.12, 20.682], [2.524, 4.328, 17.971], [6.268, 5.87, 20.392], [0.907, 3.884, 16.848], [4.918, 7.689, 18.494], [10.04, 2.416, 16.488], [3.122, 1.79, 12.858], [3.929, 4.045, 14.547], [6.293, 7.544, 16.217], [4.873, 2.414, 16.518], [3.839, 0.001, 14.531], [0.505, 0.536, 14.584], [3.686, 6.096, 10.988], [5.18, 3.962, 11.429]]}, "run_times": ["melt and quench of 2 cells with the learned potential PET-MAD, 64 runs (152 atoms): 1,968 to 5,319 s each on 4 vCPUs (AMD EPYC, Intel Xeon).", "r²SCAN relaxation, 122 runs (152 atoms): 125 to 1,780 s each on 16 vCPUs (AMD EPYC, Intel Xeon).", "HSE06 single point, 4 runs (152 atoms): 335 to 426 s each on 16 vCPUs (AMD EPYC)."]}